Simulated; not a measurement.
{"formula": "Mg2HgS3", "space_group": "Fdd2", "property": "point defect", "of": {"defect": "F on S's site", "site": ["S", "16b", 0.0102, 0.0811, 0.875]}, "method": {"name": "r²SCAN supercell at one k-point, searched from several starting structures in PBEsol, corrected for its size, and set against HSE06's band edges", "program": "VASP 6.6.1, with our DFT code for the band edges and the permittivity, and pydefect 0.10.1 for the correction"}, "notes": ["The remaining notes are on the crystal's structure and ground state.", "The gap in r²SCAN is typically 20 to 30% too narrow, by our tests."], "caution": "Some of these results are doubtful; see the notes after them.", "values": {"host_band_gap_eV": 2.75, "stable_charges": [1, -1], "transition_levels": [{"charges": "+1/-1", "above_valence_band_eV": 1.96, "below_conduction_band_eV": 0.79}], "formation_energy_with_fermi_level_at_valence_band_top_eV": {"+1": -0.62, "-1": 3.3, "-2": 6.64, "-3": 9.59}, "formation_energy_with_fermi_level_in_mid_gap_eV": 0.76, "growth_for_these_energies": {"favours_the_defect": "most", "chemical_potentials_from_elements_at_0_K_eV": {"F": -4.32, "S": -0.48}, "in_equilibrium_with": ["the phases into which the crystal would decompose, in its place", "elemental Hg", "solid HgS from the Materials Project", "solid MgS from the Materials Project", "solid MgF₂ from the Materials Project"]}}, "structure": {"cell": {"a": 8.116, "b": 24.353, "c": 11.504}, "sites": [["Mg", "8a", 0, 0, 0], ["Mg", "8a", 0, 0, 0.4986], ["Mg", "16b", 0.0015, 0.1657, 0.4978], ["Hg", "16b", 0.0004, 0.3312, 0.4989], ["S", "16b", 0, 0.2455, 0.3684], ["S", "16b", 0.0102, 0.0811, 0.875], ["S", "16b", 0.0092, 0.4173, 0.8775]], "relaxed_in": "r²SCAN", "starting_structure": "a calculated one from the Alexandria database"}, "ground_state": {"method": "r²SCAN", "program": "our DFT code", "energy_above_hull_meV_per_atom": 34, "magnetic_order": "none"}, "notes_on_the_results": {"notes": ["Charges from +1 to −3 were calculated, in a supercell of 72 atoms whose images lie 11.5 Å apart. There, at one mean-value k-point, away from Γ, VASP relaxed 24 defect structures with PBEsol, and then, with r²SCAN, the best at each charge that the defect held. A relaxation stops, often at its first step in the second functional, once it is predicted to gain under 4 meV more in the first or 8 meV in the second, and that gain is counted. One that runs out of steps may have up to 50 meV left. The size correction (after Kumagai and Oba) uses a static permittivity of 9.1 to 9.9 by axis. Of three sites it is on the one that is lowest at a charge of +1, by 0.36 and 0.37 eV in PBEsol. Its other charges were started only there, and on another site its levels may differ.", "Aligned by the mean electrostatic potential, HSE06's valence-band top lies 0.40 eV below r²SCAN's, and its conduction-band bottom 0.15 eV above r²SCAN's, whose gap is 2.20 eV with the supercell's settings. These values leave out spin–orbit coupling, which hardly changes the ground state's gap. Unless it is said below, a deep level stays put while those edges move, so its depth changes by that edge's shift.", "The level (+1/−1) takes more than one electron at once (negative U), and there the charge 0 lies 0.13 eV higher with its electron self-trapped (and its self-interaction taken out).", "At a charge of +1, it has 2 Mg at 1.92 Å, where S had 2 Mg at 2.44 Å and 2 Hg at 2.57 Å (of which 2 Hg are now 3.58 to 3.67 Å away), and lies 0.7 Å off the site. At a charge of −1, it has 2 Mg at 1.89 Å, where S had 2 Mg at 2.44 Å and 2 Hg at 2.57 Å (of which 2 Hg are now 3.11 to 3.14 Å away), and lies 1.4 Å off the site, and 2 Hg atoms have moved 0.7 Å towards the defect's site.", "These energies put the crystal 34 meV per atom above its competing phases of other formulas, so it is taken as level with them, which narrows the chemical potentials' range or fixes them.", "The following capture's numbers are only for information, and aren't settled, since one of its two states is never stable. At a charge of 0 the defect can capture a hole from the valence-band top, which frees 2.09 eV. The atoms then move, by 12.0 amu^½ Å in mass-weighted distance, and give 1.04 eV to phonons, so the emission peaks at 1.05 eV. Of that relaxation, 0.15 eV is the correction for the cell's size, mostly for the ions' polarisation beyond it. The motion and its forces are only those within the cell. By the forces that set off that motion, the phonons' mean energy is 22 meV, and so the Huang–Rhys factor is 47. That makes the band 0.36 eV wide at half its height in the cold, and 0.56 eV at 300 K. The two states' parabolas cross 0.27 eV up, which is the classical barrier to capture without light. Any error in HSE06's gap passes into these energies. This capture is at the level (+1/0), 2.09 eV above the valence-band top and 0.66 eV below the conduction-band bottom. That isn't among the levels above, since the state at a charge of 0 misses being stable by 0.13 eV where it comes nearest. In that state the electron traps itself. 44% of its orbital is on one Hg, with 39% in all on three S nearby. The Hg's 3 bonds to S, of 2.48 Å, lengthen by between 0.19 and 0.26 Å. The Hg moves 0.80 Å relative to those neighbours.", "With the Fermi level at the valence-band top, the formation energy is 1.47 eV at a charge of 0. By these runs that charge is never stable.", "F₂ is taken as no richer than at 1000 K and 1 bar, and all else is at 0 K. With the Fermi level less than 0.62 eV above the valence-band top its energy is below zero, so it would form until it had pushed the Fermi level back.", "The size correction reaches 1.6 eV, so the energy at a charge of −3 is less sure. Only the nearest neighbours are listed, so longer bonds may be left out. HSE06 often makes so wide a gap too narrow, by a few tenths of an eV or, in the widest, by over 2 eV, so levels may lie further from one edge or both than is given, and one just inside the true gap may be missed. The edges' error also passes into the formation energies of charged states, and of those with a shallow or localised carrier."], "on_the_method": {"known_error": "Twenty donors' levels were 0.15 eV from measured ones on average, but the seven deeper than 0.1 eV were 0.4 off and the worst 1.4; formation energies were 0.5 eV off for Schottky and Frenkel pairs, nearly all in halides, and a like calculation of neutral oxygen vacancies was 0.8 eV off."}}, "run_times": {"this_property": ["Our DFT code, r²SCAN single point (24 atoms, 25 k-points): 18 s on 4 vCPUs (AMD EPYC).", "Our DFT code, HSE06 single point (24 atoms, 25 k-points): 1.7 min on 32 vCPUs (AMD EPYC).", "Our DFT code, r²SCAN single point with band energies (24 atoms, 32 k-points, bands at 4 k-points): 32 s on 4 vCPUs (AMD EPYC).", "Our DFT code, r²SCAN DFPT Γ-point phonons, permittivity and Born charges with their ground state (24 atoms, 32 k-points, further k-points of its own for the field's response): 3.4 min on 16 vCPUs (AMD EPYC).", "pydefect, finite-size charge corrections, 28 runs: 2 to 5 s each on 4 vCPUs (AMD EPYC), summing to 85 s.", "Its runs, timed or not, include those on the perfect crystal, and any on an element, but not those behind its hull of competing phases."]}}